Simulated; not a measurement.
{"formula": "CsBaF3", "space_group": "C2/c", "property": "electric field gradients and quadrupole couplings", "method": {"name": "r²SCAN", "program": "dft", "known_error": "In our tests on 74 crystals, 83 quadrupole couplings of various elements lay typically 10% from the measured ones, and within 25% four times in five, though small ones can be far off."}, "notes": ["The gradients are for atoms at rest. Vzz is the tensor's principal value of largest size. A coupling is the size of eQVzz/h, for the isotope's tabulated quadrupole moment Q (Stone, IAEA, INDC(NDS)-0833, 2021). A site's number counts its element's sites in the structure's order.", "The remaining notes are on the crystal's structure and ground state.", "The gap of a halide in r²SCAN is typically 25 to 35% too narrow, by our tests."], "caution": "Some of these results are doubtful; see the notes after them.", "values": {"sites": {"Cs": {"Vzz_1e21_V_per_m2": -5.96, "asymmetry": 0.79, "isotope": "133Cs", "quadrupole_coupling_size_MHz": 0.494, "highest_NQR_line_MHz": 0.099}, "Ba1": {"Vzz_1e21_V_per_m2": 4.35, "asymmetry": 0.71, "Vzz_axis": "at 55° to its shortest bond (to F)", "isotope": "137Ba", "quadrupole_coupling_size_MHz": 24.8, "highest_NQR_line_MHz": 13.4}, "Ba2": {"Vzz_1e21_V_per_m2": -4.09, "asymmetry": 0.42, "Vzz_axis": "at 51° to its shortest bond (to F)", "isotope": "137Ba", "quadrupole_coupling_size_MHz": 23.3, "highest_NQR_line_MHz": 12.0}, "F1": {"Vzz_1e21_V_per_m2": 0.59, "asymmetry": 0.64}, "F2": {"Vzz_1e21_V_per_m2": -0.76, "asymmetry": 0.17}, "F3": {"Vzz_1e21_V_per_m2": -0.72, "asymmetry": 0.84}}}, "structure": {"cell": {"a": 12.211, "b": 7.053, "c": 12.137, "beta": 108.76}, "sites": [["Cs", "8f", 0.1344, 0.2194, 0.633], ["Ba", "4c", 0.25, 0.25, 0], ["Ba", "4e", 0, 0.2578, 0.25], ["F", "8f", 0.0758, 0.2238, 0.0757], ["F", "8f", 0.148, 0.4802, 0.8358], ["F", "8f", 0.1613, 0.0213, 0.3562]], "relaxed_in": "r²SCAN", "starting_structure": "a calculated one from the Alexandria database"}, "ground_state": {"method": "r²SCAN", "program": "dft", "energy_above_hull_meV_per_atom": 59, "magnetic_order": "none"}, "notes_on_the_results": {"notes": ["Where the asymmetry is near 1, Vzz's sign and axis say little.", "The remaining notes are on the crystal's structure and ground state.", "Learned potentials relaxed some other structures of this formula and put them higher, and DFT didn't calculate them, so one may still be lower."]}, "run_times": {"this_property": ["r²SCAN single point with electric field gradients (20 atoms, 81 k-points): 12 s on 16 vCPUs (Intel Xeon)."]}}